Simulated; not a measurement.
{"formula": "TlGdAgTe3", "space_group": "Cmcm", "property": "relaxed structure and formation energy", "method": {"name": "r²SCAN+rVV10", "program": "our DFT code"}, "notes": ["A learned potential took the relaxation's first steps, and DFT finished it. No distortion of lower symmetry was looked for, except any that an order of spins or orbitals brings, so the crystal may be unstable against one.", "The values with spin–orbit coupling rest on a further run, with no atom moved and the spins started along c. All the others leave it out. In our tests on six compounds, our DFT code and VASP differed by 0.01 eV per atom on average in the coupling's effect on the formation energy.", "The hull is built from a list of measured and predicted phases of these elements, in the same method. Most of those were relaxed by a learned potential and then loosely by DFT, which in a few left the potential's cell as it was.", "In our tests the cohesive energies of 22 transition metals missed by 0.4 eV per atom on average, and a compound carries its elements' errors in proportion.", "Without spin–orbit coupling, which lowers free atoms of Tl, Pb, Bi and Po, the cohesive energy is too high.", "The states at the Fermi level are averaged over about 0.1 eV.", "A label such as Te1 counts that element's sites, in the structure's order.", "Our list of phases has no other structure of this formula, so none was compared."], "caution": "Some of these results are doubtful; see the notes after them.", "structure": {"cell": {"a": 4.261, "b": 15.079, "c": 11.495}, "sites": [["Tl", "4c", 0, 0.2408, 0.25], ["Ag", "4c", 0, 0.5374, 0.25], ["Gd", "4a", 0, 0, 0], ["Te", "4c", 0, 0.9188, 0.25], ["Te", "8f", 0, 0.3573, 0.5522]], "relaxed_in": "r²SCAN+rVV10", "before_relaxation": {"source": "a calculated one from the Open Quantum Materials Database", "space_group": "Cmcm", "cell": {"a": 4.259, "b": 15.504, "c": 11.485}, "sites": [["Tl", "4c", 0, 0.2386, 0.25], ["Ag", "4c", 0, 0.5359, 0.25], ["Gd", "4a", 0, 0, 0], ["Te", "4c", 0, 0.9173, 0.25], ["Te", "8f", 0, 0.3595, 0.5509]]}}, "values": {"formation_energy_eV_per_atom": -0.779, "energy_above_hull_meV_per_atom": 62, "cohesive_energy_eV_per_atom": 3.67, "band_gap_eV": 0.0, "states_at_fermi_level_per_eV_per_atom": 0.51, "unenhanced_sommerfeld_coefficient_mJ_per_K2_per_mol_of_atoms": 1.21, "density_g_per_cm3": 7.66, "volume_Å3_per_atom": 30.77, "magnetic_order": "antiferromagnetic", "kind_of_order_is_decided_in_this_method": false, "net_moment_μB_per_formula_unit": 0.0, "formation_energy_with_spin_orbit_eV_per_atom": -0.767, "band_gap_with_spin_orbit_eV": 0.0, "states_at_fermi_level_with_spin_orbit_per_eV_per_atom": 0.43, "dimensions_of_bonding": 3, "is_polar": false, "nearest_neighbours_Å": {"Ag–Te": 2.77, "Gd–Te": 3.09, "Tl–Te": 3.43}, "neighbours": {"Tl": "8 Te (2 at 3.43, 4 at 3.45 and 2 at 3.89 Å) and 2 Ag at 3.74 Å", "Ag": "4 Te (2 at 2.77 and 2 at 2.78 Å), 4 Gd at 3.62 Å and 2 Tl at 3.74 Å [AgTe₄ tetrahedron, angles 100 to 112°]", "Gd": "6 Te (4 at 3.09 and 2 at 3.12 Å) and 4 Ag at 3.62 Å [GdTe₆ octahedron, angles 85 to 95°]", "Te1": "2 Ag at 2.78 Å (100° apart), 2 Gd at 3.12 Å and 2 Tl at 3.43 Å", "Te2": "1 Ag at 2.77 Å, 2 Gd at 3.09 Å and 3 Tl (2 at 3.45 and 1 at 3.89 Å)"}, "lowest_mixture_of_other_formulas": [{"formula": "TlGdTe2", "space_group": "R-3m", "share_of_atoms": 0.444, "formation_energy_eV_per_atom": -1.218, "structure_is_from": "the Materials Project"}, {"formula": "Tl4Ag18Te11", "space_group": "I4mm", "share_of_atoms": 0.262, "formation_energy_eV_per_atom": -0.154, "structure_is_from": "the Materials Project"}, {"formula": "GdTe3", "space_group": "Cmcm", "share_of_atoms": 0.222, "formation_energy_eV_per_atom": -1.089, "structure_is_by_analogy": true}, {"formula": "TlAgTe", "space_group": "Pnma", "share_of_atoms": 0.071, "formation_energy_eV_per_atom": -0.243, "structure_is_from": "the Materials Project"}], "energy_above_that_mixture_meV_per_atom": 62}, "notes_on_the_results": {"notes": ["Through its 8 Te, Tl shares faces with 2 Tl, edges with 4 Tl, 3 Ag and 6 Gd, and corners with 4 Ag and 4 Gd. Through its 4 Te, Ag shares edges with 3 Tl and 4 Gd, and corners with 4 Tl and 2 Ag (Ag–Te–Ag 100°). Through its 6 Te, Gd shares edges with 6 Tl, 4 Ag and 2 Gd, and corners with 4 Tl and 2 Gd (Gd–Te–Gd 134°).", "The formation energy is relative to hcp Tl, fcc Ag, ferromagnetic hcp Gd and trigonal Te.", "The magnetic order is undecided, since the lowest states are too close to rank with confidence.", "r²SCAN+rVV10 can choose the wrong magnetic order in a metal."], "on_the_method": {"known_error": "On compounds with a large volume per atom in our tests, it missed measured formation enthalpies by 0.06 eV per atom and volumes by 1.7% on average. Its competing phases and elements may have used any of our builds. Put on one zero, their energies agreed within 0.13 meV per atom in nine of ten, but about one magnetic run in fifty ended in another state."}}, "run_times": {"relaxation_and_ground_state": ["The learned potential PET-OMat, first guess at the structure, which DFT may not use (12 atoms): 6 s on 4 vCPUs (AMD EPYC).", "Our DFT code, r²SCAN+rVV10 single point (12 atoms, 24 k-points, spin-polarised): 32 s on 4 vCPUs (Intel Xeon).", "Our DFT code, r²SCAN+rVV10 single point, 10 runs (spin-polarised, light settings): from 20 s (12 atoms, 96 k-points) to 55 s (24 atoms, 48 k-points) on 16 vCPUs (Intel Xeon), summing to 6.2 min.", "Our DFT code, r²SCAN+rVV10 relaxation, 5 runs (spin-polarised): from 43 s (12 atoms, 288 k-points, 3 steps) to 3.6 min (24 atoms, 160 k-points, 3 steps) on 16 vCPUs (Intel Xeon), summing to 7.4 min.", "Our DFT code, r²SCAN+rVV10 single point with band energies (24 atoms, 160 k-points, bands at 78 k-points, spin-polarised): 5.7 min on 16 vCPUs (Intel Xeon).", "Our DFT code, r²SCAN+rVV10 single point with density of states (24 atoms, 48 k-points, 384-point k-mesh for the density of states, spin-polarised): 2.3 min on 16 vCPUs (Intel Xeon).", "Our DFT code, r²SCAN+rVV10+SOC single point with density of states (24 atoms, 48 k-points, 384-point k-mesh for the density of states): 7.4 min on 16 vCPUs (Intel Xeon).", "Together these used 7.8 vCPU-hours."]}}